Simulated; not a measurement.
{"formula": "CdSiSb2", "space_group": "I-42d", "property": "lattice thermal conductivity", "of": {"temperature_K": 600}, "method": {"name": "the phonons' Boltzmann equation with three-phonon, four-phonon and isotope scattering, and wave-like tunnelling between branches, on forces from r²SCAN+rVV10", "program": "The DFT code, phono3py 4.13 and FourPhonon 1.3, with our own scripts for the force constants", "known_error": "In our test of r²SCAN near 300 K on 44 crystals that are bonded in three dimensions, it lay typically 13% above single crystals' measured values and 50% above polycrystals', and one in ten was off by a factor of 2."}, "notes": ["The crystal is taken as perfectly ordered, and any mixing of its elements on one kind of site, as in a solid solution, would usually lower the conductivity, and greatly if their masses differ widely.", "The conductivity is a mean over directions, for the perfect lattice as it is at 0 K, whether or not that survives to this temperature.", "The force constants were fitted to the forces in 140 randomly displaced supercells, with Born charges found by perturbation theory with r²SCAN.", "The strongest bonds set the cubic forces' share, which says little of a loosely held atom.", "The carriers' medians are weighted by the heat that each mode carries, and that of the free path needn't be the product of the other two. These medians follow whichever modes still carry the heat, so more scattering can raise them.", "Branches are counted from the lowest at each wavevector.", "The phonons' mesh has 1,210 wavevectors, and a listed mode's share of the heat is that of all its equivalent wavevectors together. The modes nearest Γ also stand for the longer waves that the mesh misses, so their shares, and those of the lowest frequencies, depend on the mesh. The four-phonon rates are sampled at random, so the lifetime and share of a mode that is scattered mostly that way can be far off.", "Tunnelling between branches is in the conductivity, and is left out of the shares of the heat and of the medians.", "The grains' walls are taken to scatter every phonon. The values by axis within one grain have the bulk crystal's tunnelling.", "Wavevectors q are in the reciprocal axes of the conventional cell.", "The values leave out spin–orbit coupling.", "The remaining notes are on the crystal's structure and ground state.", "Without spin–orbit coupling, a narrow gap in r²SCAN+rVV10 of a compound of Sb, Te, Hg or Tl can be too wide as well as too narrow.", "With spin–orbit coupling a gap in r²SCAN+rVV10 is usually too narrow, so it needn't be nearer the real one than the gap without."], "structure": {"cell": {"a": 6.318, "c": 11.984}, "sites": [["Cd", "4a", 0, 0, 0], ["Si", "4b", 0, 0, 0.5], ["Sb", "8d", 0.2788, 0.25, 0.125]], "relaxed_in": "r²SCAN+rVV10", "starting_structure": "a calculated one from the Alexandria database"}, "values": {"conductivity_W_per_m_K": 2.5, "conductivity_by_axis_W_per_m_K": {"a": 2.5, "b": 2.5, "c": 2.4}, "isotopically_pure_conductivity_W_per_m_K": 2.5, "conductivity_in_100_nm_grains_W_per_m_K": 1.5, "conductivity_by_axis_within_one_100_nm_grain_W_per_m_K": {"a": 1.6, "b": 1.6, "c": 1.2}, "frequency_below_which_heat_is_carried_in_100_nm_grains_cm-1": {"50%": 44, "90%": 109}, "percent_of_heat_by_the_lowest_three_branches_in_100_nm_grains": 47, "lattice_thermal_diffusivity_mm2_per_s": 1.8, "isochoric_heat_capacity_MJ_per_m3_K": 1.36, "heat_carriers": {"median_free_path_nm": 76, "median_speed_km_per_s": 1.9, "median_lifetime_ps": 29, "percent_of_heat_capacity_that_carries_half_the_heat": 0.51}, "frequency_below_which_heat_is_carried_cm-1": {"50%": 26, "90%": 91}, "percent_of_heat_by_frequency_cm-1": {"0 to 20": 37, "20 to 40": 29, "40 to 60": 15, "60 to 80": 6, "80 to 100": 5, "100 to 120": 4, "over 120": 4}, "percent_of_heat_by_branch": {"1": 28, "2": 25, "3": 14, "4": 4, "5": 9, "6": 4, "7 to 24": 16}, "modes_that_carry_the_most_heat": [{"branch": 2, "at": "q = (1/11, 0, 0)", "equivalent_wavevectors": 4, "frequency_cm-1": 12, "speed_km_per_s": 2.3, "lifetime_ps": 220, "percent_of_heat": 5.0}, {"branch": 3, "at": "q = (0, 0, 1/5)", "equivalent_wavevectors": 2, "frequency_cm-1": 20, "speed_km_per_s": 3.5, "lifetime_ps": 130, "percent_of_heat": 4.0}, {"branch": 1, "at": "q = (1/11, 0, 0)", "equivalent_wavevectors": 4, "frequency_cm-1": 11, "speed_km_per_s": 2.3, "lifetime_ps": 170, "percent_of_heat": 3.7}, {"branch": 3, "at": "q = (1/11, 0, 0)", "equivalent_wavevectors": 4, "frequency_cm-1": 18, "speed_km_per_s": 3.8, "lifetime_ps": 61, "percent_of_heat": 3.6}, {"branch": 1, "at": "q = (1/11, 0, 1/5)", "equivalent_wavevectors": 8, "frequency_cm-1": 12, "speed_km_per_s": 1.6, "lifetime_ps": 160, "percent_of_heat": 3.3}, {"branch": 2, "at": "q = (1/11, 0, 1/5)", "equivalent_wavevectors": 8, "frequency_cm-1": 18, "speed_km_per_s": 2.3, "lifetime_ps": 68, "percent_of_heat": 2.9}, {"branch": 3, "at": "q = (1/11, 0, 1/5)", "equivalent_wavevectors": 8, "frequency_cm-1": 29, "speed_km_per_s": 3.7, "lifetime_ps": 27, "percent_of_heat": 2.8}, {"branch": 1, "at": "q = (1/11, 1/11, 0)", "equivalent_wavevectors": 4, "frequency_cm-1": 12, "speed_km_per_s": 1.7, "lifetime_ps": 220, "percent_of_heat": 2.5}], "heat_capacity_weighted_anharmonic_linewidth_percent_of_frequency": 2.5, "cubic_forces_at_classical_thermal_displacements_percent_of_harmonic": 26, "four_phonon_percent_of_heat_carrying_phonons_scattering": 31, "tunnelling_percent_of_conductivity": 4}, "ground_state": {"method": "r²SCAN+rVV10", "program": "dft", "energy_above_hull_meV_per_atom": 79, "magnetic_order": "none"}, "notes_on_the_results": {"notes": ["The conductivity would be 55% higher without four-phonon scattering, and 1% lower in the relaxation-time approximation.", "Our own correction for the longest sound waves, which phono3py's mesh samples poorly, gives 15% of the conductivity.", "Tunnelling isn't calculated again for the mean values without four-phonon scattering, with one isotope of each element and in grains, but is held at 0.11 W/(m K).", "By the fitted force constants, the lowest optical mode at Γ is 36 cm⁻¹, moving the atoms mostly perpendicular to c, with 50% of its kinetic energy on Cd and 48% on Sb; and the lowest mode of the waves that double the cell, at the zone-boundary point q = (0, 0, 1), is 32 cm⁻¹, with 55% of its kinetic energy on Cd and 45% on Sb. Under 40 cm⁻¹ the fit can be off by tens of cm⁻¹, and can hide a weak instability.", "A separate calculation of its harmonic spectrum, by frozen waves, found no imaginary mode at its own wavevectors."]}, "run_times": {"this_property": ["Drawing of randomly displaced supercells: 1 s on 4 vCPUs (AMD EPYC).", "r²SCAN+rVV10 single point, 128 runs: from 9 s (24 atoms, 12 k-points) to 29 s (40 atoms, 16 k-points) on 16 vCPUs (AMD EPYC), summing to 30 min.", "r²SCAN+rVV10 single point, 16 runs (24 atoms, 9 k-points): 19 to 42 s each on 4 vCPUs (AMD EPYC), summing to 7.7 min.", "r²SCAN DFPT permittivity and Born charges with their ground state (8 atoms, 200 k-points, further k-points of its own for the field's response): 52 s on 16 vCPUs (AMD EPYC).", "phono3py and FourPhonon, phonon Boltzmann transport with three-phonon scattering and randomly sampled four-phonon processes, after a fit of force constants to given forces (8 atoms, 1,210 three-phonon q-points): 2.7 min on 16 vCPUs (AMD EPYC).", "Together these used 9.3 vCPU-hours."]}}